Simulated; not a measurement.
{"formula": "Ca3Al4Si2", "space_group": "C2/m", "property": "Bader charges", "method": {"name": "r²SCAN, with Bader's analysis of the density", "program": "our DFT code", "known_error": "In our tests on over 100 crystals, our DFT code's and VASP's mean charges of an element differed by 0.01 e in the median, and by about 0.3 e at most, in perchlorates, where our DFT code's match a calculation with all the electrons."}, "notes": ["A Bader charge is not an oxidation state: in a salt it's usually smaller, and in an alloy it also counts how the atoms share the space.", "Our own script averages the atoms' charges, and gives any maximum of the density on a bond between two like atoms of a non-metal or metalloid to those atoms.", "Electrons between the atoms, as in an electride, count as an atom's unless the density has a maximum there."], "caution": "Some of these results are doubtful; see the notes after them.", "structure": {"cell": {"a": 11.571, "b": 4.256, "c": 8.617, "beta": 98.83}, "sites": [["Ca", "2a", 0, 0, 0], ["Ca", "4i", 0.3296, 0, 0.3388], ["Al", "4i", 0.0459, 0, 0.3766], ["Al", "4i", 0.2685, 0, 0.9327], ["Si", "4i", 0.3854, 0, 0.7194]], "relaxed_in": "r²SCAN", "starting_structure": "a calculated one from the Alexandria database"}, "values": {"mean_charges_e": {"Ca": 1.38, "Al": null, "Si": -2.53}, "mean_basin_volumes_Å3": {"Ca": 15.1, "Al": 17.6, "Si": 39.4}, "electrons_outside_the_atoms_per_formula_unit": null}, "ground_state": {"method": "r²SCAN", "program": "our DFT code", "energy_above_hull_meV_per_atom": 41, "magnetic_order": "none"}, "notes_on_the_results": {"notes": ["The density has maxima away from the nuclei, whose 2.16 electrons per formula unit belong to no atom.", "Some are so faint that a small change of the density could remove them. Al has +0.77 e with them and about +0.23 without, so its charge is not settled.", "The basins leave out 7% of the cell, where the density is under 0.001 electrons per bohr³ or belongs to no atom.", "The remaining notes are on the crystal's structure and ground state.", "Another structure of this formula, one from Alexandria in space group P-62m, lies 19 meV per atom below the crystal."]}, "run_times": {"this_property": ["Our DFT code, r²SCAN single point with Bader charges (9 atoms, 480 k-points): 7 s on 16 vCPUs (AMD EPYC)."]}}